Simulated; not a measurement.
{"formula": "La2Ni2O5", "space_group": "C2/c", "property": "band gap", "method": {"name": "HSE06, without phonons or spin–orbit coupling", "program": "dft", "known_error": "In our tests on 44 magnetic insulators of 3d metals, HSE06 missed the measured gap, mostly an edge of absorption, by 0.7 eV on average, and was usually too wide."}, "notes": ["Excitations within a partly filled d shell can absorb light far below this gap.", "Coordinates of k are in the reciprocal axes of the conventional cell.", "The remaining notes are on the crystal's structure and ground state.", "r²SCAN+U can choose the wrong magnetic order, or give one to a crystal that really has none."], "caution": "The crystal's structure or ground state is in some doubt; see the notes after the results.", "structure": {"cell": {"a": 7.843, "b": 7.814, "c": 7.506, "beta": 94.43}, "sites": [["La", "8f", 0.2484, 0.2382, 0.2493], ["Ni", "4a", 0, 0, 0], ["Ni", "4b", 0, 0.5, 0], ["O", "4e", 0, 0.5581, 0.25], ["O", "8f", 0.0314, 0.2327, 0.456], ["O", "8f", 0.2318, 0.0361, 0.9754]], "relaxed_in": "r²SCAN+U (U = 2.4 eV on Ni)", "starting_structure": "a calculated one from the Materials Project"}, "values": {"band_gap_eV": 3.21, "gap_type": "indirect", "valence_top_at": "zone-boundary point k = (0.5, 0.5, −0.5)", "conduction_bottom_at": "Γ", "least_direct_gap_eV": 3.28, "least_direct_gap_at": "Γ", "sizes_of_the_largest_moments_within_atomic_spheres_μB": {"Ni": 1.65}}, "ground_state": {"method": "r²SCAN+U", "program": "dft", "energy_above_hull_meV_per_atom": 92, "band_gap_eV": 2.29, "magnetic_order": "antiferromagnetic"}, "notes_on_the_results": {"notes": ["The remaining notes are on the crystal's structure and ground state.", "Another structure of this formula, one from the Materials Project in space group Ima2, lies 15 meV per atom below the crystal."]}, "run_times": {"this_property": ["HSE06 single point (18 atoms, 32 k-points, spin-polarised): 4.4 min on 16 vCPUs (AMD EPYC)."]}}